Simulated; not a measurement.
{"formula": "CrWF6", "space_group": "R-3", "property": "dielectric response", "method": {"name": "r²SCAN+U (U = 1 eV on Cr and 3 eV on W) finite displacements for the vibrations and the Born charges, by forces and Berry phases, and HSE06 perturbation theory for the electronic permittivity, at 0 K, in its magnetic order", "program": "dft", "known_error": "In our tests of this method on magnetic insulators in which HSE06 gave a value, most of them with a U, the electronic permittivity was typically 5% from the measured one (12 crystals, whose mean errors reached 10%), and the static one typically 7% (15, many measured at room temperature, whose mean errors reached 21%), but no tested crystal had a moment on a 4d or 5d metal."}, "notes": ["Perturbation theory here doesn't take r²SCAN with spin, so the electronic permittivity is HSE06's, on the same structure.", "The indices and the reflectance, at normal incidence, hold well below the gap and above the vibrations, and the polarisability is by Clausius and Mossotti's relation. A single permittivity is a mean over directions, and the single index and the reflectance follow from the mean electronic permittivity. The principal indices are listed lowest first, and the birefringence is their spread.", "Tensors have x along a and y in the plane of a and b, and a Born tensor is that of the atom at its site's listed position, with a row for each direction of the field.", "The listed frequencies are harmonic, at Γ and transverse, with each degenerate set given once. Stability away from Γ wasn't calculated.", "The values leave out spin–orbit coupling.", "The remaining notes are on the crystal's structure and ground state.", "The gap in r²SCAN+U may be too narrow, but a U on Mo or W can also open a gap in a crystal that is really a metal.", "The magnetic orders were compared without spin–orbit coupling, which is strong on W, and can change which is lowest.", "r²SCAN+U can choose the wrong magnetic order, or give one to a crystal that really has none."], "caution": "The crystal's structure or ground state is in some doubt; see the notes after the results.", "values": {"static_permittivity": 4.96, "electronic_permittivity": 2.77, "ionic_permittivity": 2.2, "refractive_index": 1.66, "principal_refractive_indices": [1.649, 1.649, 1.69], "birefringence": 0.041, "reflectance_below_the_gap": 0.062, "electronic_polarisability_Å3_per_formula_unit": 9.14, "static_permittivity_tensor": [[4.78, 0, 0], [0, 4.78, 0], [0, 0, 5.33]], "electronic_permittivity_tensor": [[2.72, 0, 0], [0, 2.72, 0], [0, 0, 2.86]], "born_charges_e": [{"site": "Cr", "mean": 3.56, "tensor": [[3.45, 0.5, 0], [-0.5, 3.45, 0], [0, 0, 3.79]]}, {"site": "W", "mean": 3.38, "tensor": [[3.3, -0.38, 0], [0.38, 3.3, 0], [0, 0, 3.55]]}, {"site": "F", "mean": -1.16, "tensor": [[-1.4, -0.48, 0.82], [-0.45, -0.85, 0.47], [0.81, 0.48, -1.22]]}], "infrared_active_frequencies_cm-1": [188, 196, 226, 265, 374, 381, 518, 520], "permittivity_that_each_adds": [0.13, 0.1, 0.11, 0.12, 0.01, 0.15, 0.98, 0.59], "other_optical_frequencies_cm-1": [138, 224, 262, 287, 538, 627], "highest_polar_longitudinal_frequency_cm-1": 667}, "structure": {"cell": {"a": 5.065, "c": 13.957}, "sites": [["Cr", "3a", 0, 0, 0], ["W", "3b", 0, 0, 0.5], ["F", "18f", 0.0159, 0.3715, 0.7463]], "relaxed_in": "r²SCAN+U (U = 1 eV on Cr and 3 eV on W)", "starting_structure": "a calculated one from the Alexandria database"}, "ground_state": {"method": "r²SCAN+U", "program": "dft", "energy_above_hull_meV_per_atom": 0, "magnetic_order": "ferrimagnetic", "kind_of_order_is_decided_in_this_method": false}, "notes_on_the_results": {"notes": ["Of the 2.20 that the ions add to the mean permittivity, 0.98 comes from the vibration at 518 cm⁻¹ (kinetic energy 73% F and 26% Cr) and 0.59 from that at 520 cm⁻¹ (70% F and 28% Cr). The lowest vibration that adds 0.1 or more is at 188 cm⁻¹ (79% F and 17% W), and adds 0.13. The polar vibrations' mean frequency, weighted by what each adds and taken over inverse squares, is 356 cm⁻¹.", "The lowest optical vibration's kinetic energy is 100% F, and the highest one's 100% F.", "The structure's symmetry forbids piezoelectricity.", "For comparison, the crystal was relaxed again and calculated wholly in PBEsol, with a U of 2.8 eV on Cr and 6.2 eV on W. Its volume there is 1.9% larger. Its gap on the k-mesh is then 2.90 eV. That gives a mean electronic permittivity of 2.78 and a static one of 4.96, with the lowest vibration at 128 cm⁻¹. That relaxation, and any run in PBEsol with phonons or Berry phases, count in this record's times, but not in its values.", "The remaining notes are on the crystal's structure and ground state.", "The magnetic order is undecided, since the lowest states are too close to rank with confidence."]}, "run_times": {"this_property": ["r²SCAN+U finite-difference Γ-point phonons with their ground state (8 atoms, 98 k-points, spin-polarised): 35 s on 16 vCPUs (AMD EPYC).", "r²SCAN+U single point with Berry-phase polarisation, 9 runs (8 atoms, 5×5×5 k-mesh, spin-polarised): 10 to 29 s each on 4 vCPUs (AMD EPYC), summing to 3.9 min.", "HSE06 single point (8 atoms, 3×3×3 k-mesh, spin-polarised): 9 s on 16 vCPUs (AMD EPYC).", "HSE06 DFPT permittivity and Born charges with their ground state (8 atoms, 3×3×3 k-mesh, further k-points of its own for the field's response, spin-polarised): 61 s on 16 vCPUs (AMD EPYC).", "PBEsol+U single point, 2 runs (8 atoms, spin-polarised): 6 s (98 k-points) and 12 s (432 k-points) on 4 vCPUs (AMD EPYC).", "PBEsol+U relaxation (8 atoms, 98 k-points, spin-polarised, 6 steps): 11 s on 4 vCPUs (AMD EPYC).", "PBEsol+U single point with band energies, 2 runs (8 atoms, 432 k-points, spin-polarised): 13 s (bands at 28 k-points) and 17 s (bands at 92 k-points) on 4 vCPUs (AMD EPYC).", "PBEsol+U DFPT Γ-point phonons, permittivity and Born charges with their ground state (8 atoms, 98 k-points, further k-points of its own for the field's response, spin-polarised): 21 s on 16 vCPUs (AMD EPYC).", "Together these used 53 vCPU-minutes."]}}